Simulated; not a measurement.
{"formula": "CaMnCuC", "space_group": "P4/nmm", "property": "Bader charges", "method": {"name": "r²SCAN, with Bader's analysis of the density", "program": "our DFT code", "known_error": "In our tests on over 100 crystals, our DFT code's and VASP's mean charges of an element differed by 0.01 e in the median, and by about 0.3 e at most, in perchlorates, where our DFT code's match a calculation with all the electrons."}, "notes": ["A Bader charge is not an oxidation state: in a salt it's usually smaller, and in an alloy it also counts how the atoms share the space.", "Our own script averages the atoms' charges, and gives any maximum of the density on a bond between two like atoms of a non-metal or metalloid to those atoms.", "Electrons between the atoms, as in an electride, count as an atom's unless the density has a maximum there.", "The remaining notes are on the crystal's structure and ground state.", "r²SCAN can give a metal moments that are too large, or that the real one lacks, and can choose the wrong order."], "caution": "The crystal's structure or ground state is in some doubt; see the notes after the results.", "values": {"mean_charges_e": {"Ca": 1.37, "Mn": 0.78, "Cu": -0.55, "C": -1.61}, "mean_basin_volumes_Å3": {"Ca": 14.0, "Mn": 9.6, "Cu": 20.1, "C": 15.5}}, "structure": {"origin_choice": 2, "cell": {"a": 3.41, "c": 10.182}, "sites": [["Ca", "2c", 0.25, 0.25, 0.2531], ["Mn", "2a", 0.75, 0.25, 0], ["Cu", "2b", 0.75, 0.25, 0.5], ["C", "2c", 0.25, 0.25, 0.8982]], "relaxed_in": "r²SCAN", "starting_structure": "a calculated one from the Alexandria database"}, "ground_state": {"method": "r²SCAN", "program": "our DFT code", "energy_above_hull_meV_per_atom": 152, "magnetic_order": "ferromagnetic", "kind_of_order_is_decided_in_this_method": false}, "notes_on_the_results": {"notes": ["The remaining notes are on the crystal's structure and ground state.", "The magnetic order is undecided, since the lowest states are too close to rank with confidence."]}, "run_times": {"this_property": ["Our DFT code, r²SCAN single point with Bader charges (8 atoms, 800 k-points, spin-polarised): 1.8 min on 4 vCPUs (Intel Xeon)."]}}